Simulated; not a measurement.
{"step": "WCl* → W* + Cl*", "face": "W(110)", "about": "Part of a network of reactions for the thermal atomic layer deposition of W on itself. The slab was cut from the crystal at rev-vdW-DF2's lattice (a = 3.172 Å), and is 6.7 Å thick, with its lowest 50% of atoms held. In rev-vdW-DF2's tests of this slab with Cl, CO and an adatom, a finer k-mesh than the energies' moved an energy of adsorption by up to 0.04 eV (2.1%), a wider cell (where the site was the same) by 0.010 eV (0.5%), and more held layers by 0.02 eV (0.8%), where the percentages are of those energies' mean size.", "method": "Plane-wave PAW DFT in our DFT code. rev-vdW-DF2 made the structures and vibrations, from starts that learned potentials proposed, and r²SCAN+rVV10, optB88-vdW and RPBE are single points on those structures. optB88-vdW is close kin to rev-vdW-DF2, so their agreement shows little, and RPBE has no dispersion, so it binds large fragments too weakly. A star marks what is adsorbed. Each fragment is alone in its cell on a clean face, where a film that grows is crowded and rough. Energies are electronic, with no zero-point energy unless they say so. The slab is W64, with its lowest 32 atoms held, in a cell of 1.14 nm² by 22.5 Å, with a dipole correction. Its k-mesh is 3×3 for structures and 3×3 for energies, which are extrapolated from a Gaussian smearing of 0.2 eV. Each energy had a search for lower electronic states. rev-vdW-DF2's also tested for a magnet, and the other methods have spin only where it found one. Wavenumbers are with the slab held still, so by the reduced mass the stretch of a bond to one of its atoms is too low, by up to about half where that atom is much the lighter. Reactants and products are each at their lowest found, and apart, from runs that aren't among those timed here. Atoms count as bonded within 1.22 times the sum of their covalent radii plus 0.1 Å, and hollows of different stacking aren't told apart.", "search": "The learned potential PET-MAD began 18 scans and 40 guesses with the bonds half made, and refined the lowest, which it also tried at 24 other places. Another learned potential climbed from 32 copies of the lowest tops. DFT tried 3 of the lowest paths, and a lower one may exist. Moves between sites and conformers are taken to be faster than the step. One calculator jumped between all these structures, which is the likely cause of any warning on its trajectory's energy.", "known_errors": ["Against 15 barriers of small molecules on Ru, Rh, Ir and NiAl, derived from measurements (three are those of functionals that match molecular beams, one of them RPBE), the mean absolute error was 0.41 eV (46% of the mean size) in rev-vdW-DF2, 0.50 (55%) in r²SCAN+rVV10, 0.35 (39%) in optB88-vdW and 0.16 (18%) in RPBE. On average rev-vdW-DF2 put the 7 from the gas 0.56 eV (77%) too low, the 5 splittings on the surface 0.29 eV (31%) too low and the 3 recombinations 0.28 eV (22%) too high. In rev-vdW-DF2, 29 differences between them of over 0.2 eV (0.87 on average) were 58% off, and 86% had the right sign. So rev-vdW-DF2 missed our pass mark (0.2 eV and 25%, with differences under 50% off and 85% right in sign). RPBE met it. Trends between faces are barely tested. No measured case had a halogen, a precursor or a large ligand, or was on Mo or a silicide.", "In all 26 whole reactions that were checked against tabulated enthalpies (of metal halides, carbonyls and RuO₄), all four methods put the way from the gaseous precursor to the film too far uphill, by a mean 1.6 to 1.9 eV a molecule (47% to 57% of the mean size). Their spread doesn't show this error, and how it's shared among the steps is unknown.", "A random 162 steps were searched again on PET-MAD alone, about three times as hard and from another seed. In rev-vdW-DF2 its top was over 0.1 eV lower (about 14% of a typical barrier) in 24, and that much higher in 11. Only 10 of the lower ones were converged saddles that lead to the products, and those were at most 0.5 eV lower.", "As a test of the program alone, VASP made r²SCAN+rVV10 single points on the same structures for 1099 steps of smaller fragments without spin. Its barriers differed from our DFT code's by a mean 0.004 eV (0.6% of their mean size), and by at most 0.03."], "outcome": "The top is a saddle that was converged on DFT's forces, with a negative curvature along its mode. DFT relaxations from its two sides gave the structures before and after it. Those could stop at 0.05 eV/Å, so either may be a shelf and no true minimum.", "top_above_the_reactants_eV": {"rev-vdW-DF2": 0.47, "r²SCAN+rVV10": 0.55, "optB88-vdW": 0.49, "RPBE": 0.77, "range": "0.30 eV, 53% of their mean size (0.08 eV without RPBE)"}, "reaction_energy_eV": {"rev-vdW-DF2": -0.03, "r²SCAN+rVV10": -0.03, "optB88-vdW": 0.03, "RPBE": 0.32, "range": "0.35 eV, 341% of their mean size (0.06 eV without RPBE)", "signs": "too near zero to tell"}, "rates": {"about": "By transition-state theory, at kT/h over the highest in free energy of the top and the two sides, with no tunnelling, diffusion or count of equivalent paths. Where two fragments meet, a constant is per site, and is to be multiplied by both coverages. The adsorbate's atoms vibrate harmonically on a rigid slab, with imaginary modes and those under 50 cm⁻¹ raised to that, which understates the entropy of what is loosely bound.", "°C": [200, 300, 400], "forward": {"rev-vdW-DF2_zero_point_change_to_the_top_eV": -0.01, "rev-vdW-DF2_prefactor_over_the_top_at_300_°C_per_s": "2.4e+12", "log10_rate_constant_per_s": {"rev-vdW-DF2": [7.5, 8.4, 9.0], "r²SCAN+rVV10": [6.6, 7.6, 8.3], "optB88-vdW": [7.3, 8.2, 8.8], "RPBE": [4.3, 5.7, 6.7], "range": [3.2, 2.7, 2.3], "range_without_RPBE": [0.9, 0.8, 0.7]}}, "backward": {"rev-vdW-DF2_zero_point_change_to_the_top_eV": -0.01, "rev-vdW-DF2_prefactor_over_the_top_at_300_°C_per_s": "7.8e+12", "log10_rate_constant_per_s": {"rev-vdW-DF2": [7.7, 8.6, 9.3], "r²SCAN+rVV10": [6.8, 7.9, 8.6], "optB88-vdW": [8.2, 9.0, 9.6], "RPBE": [8.2, 9.0, 9.6], "range": [1.4, 1.1, 1.0], "range_without_RPBE": [1.4, 1.1, 1.0]}}}, "in_rev-vdW-DF2": {"apart": {"WCl*": "W to 4 W", "W*": "W to 4 W", "Cl*": "Cl to 3 W"}, "along_the_path": {"before": {"eV_against_the_top_on_the_structures_mesh": -0.23, "parting_W1–Cl2_Å": 2.43, "bonded": "W to 4 W; Cl to 1 W"}, "top": {"eV_against_the_top_on_the_structures_mesh": 0.0, "parting_W1–Cl2_Å": 2.92, "bonded": "W to 4 W; Cl to 1 W"}, "after": {"eV_against_the_top_on_the_structures_mesh": -0.41, "parting_W1–Cl2_Å": 4.04, "bonded": "W to 4 W; Cl to 3 W"}}, "at_the_top": {"bonds_to_the_slab_Å": {"W1–W(s)": [2.45, 2.46, 2.68, 2.93], "Cl2–W(s)": [2.48]}, "own_bonds_Å": {"W1–Cl2": 2.92}, "bader_charge_e": -0.62, "bader_charges_e": {"W1": -0.02, "Cl2": -0.6}, "work_function_eV": {"clean": 5.02, "with_it": 4.72}, "d_band_centre_of_the_bonded_atoms_when_clean_eV": 0.0, "largest_move_of_a_slab_atom_Å": 0.12, "wavenumbers_cm-1": "116i 45 60 117 186 240", "structure_Å": "W1 0.00 0.00 1.84; Cl2 2.06 -1.99 2.43; W(s) 0.81 1.43 0.02; W(s) 1.70 -1.15 0.12; W(s) -1.92 1.39 0.12; W(s) -1.06 -1.21 -0.01"}}, "run_times": ["a search for a fragment's poses with the learned potential PET-MAD (66 atoms): 79 s on 16 vCPUs (AMD EPYC).", "a search for a step's saddles with the learned potential PET-MAD (66 atoms): 382 s on 16 vCPUs (AMD EPYC).", "rev-vdW-DF2 search for a saddle and its ends in our DFT code, with the learned potential PET-MAD choosing the steps (66 atoms): 5,426 s on 16 vCPUs (Intel Xeon).", "rev-vdW-DF2 relaxation of a slab in our DFT code (64 atoms): 78 s on 16 vCPUs (Intel Xeon).", "rev-vdW-DF2 single point on a slab in our DFT code, with a search for lower electronic states, 3 runs (64 to 66 atoms): 35 to 337 s each on 16 vCPUs (AMD EPYC).", "r²SCAN+rVV10 single point on a slab in our DFT code, with a search for lower electronic states, 2 runs (64 to 66 atoms): 196 to 210 s each on 16 vCPUs (Intel Xeon).", "optB88-vdW single point on a slab in our DFT code, with a search for lower electronic states, 2 runs (64 to 66 atoms): 75 to 81 s each on 16 vCPUs (AMD EPYC).", "RPBE single point on a slab in our DFT code, with a search for lower electronic states, 2 runs (64 to 66 atoms): 36 to 40 s each on 16 vCPUs (AMD EPYC, Intel Xeon).", "searches for saddles and their ends with a learned potential, and not DFT (66 atoms): 7 s on one shared H100.", "rev-vdW-DF2 force constants of an adsorbate by finite differences in our DFT code (66 atoms): 316 s on 16 vCPUs (AMD EPYC)."]}